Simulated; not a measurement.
{"formula": "ZrTiCu2", "space_group": "Fm-3m", "property": "a calculation that gave no result", "of": {"calculation": "magnetocrystalline anisotropy", "settings": {"functional": "r2SCAN", "self-consistent": false}}, "method": {"name": "magnetocrystalline anisotropy, for the crystal as relaxed in r²SCAN", "program": "dft"}, "notes": ["The remaining notes are on the crystal's structure and ground state.", "r²SCAN can give a metal moments that are too large, or that the real one lacks, and can choose the wrong order."], "structure": {"cell": {"a": 6.344}, "sites": [["Zr", "4a", 0, 0, 0], ["Ti", "4b", 0.5, 0.5, 0.5], ["Cu", "8c", 0.25, 0.25, 0.25]], "relaxed_in": "r²SCAN", "starting_structure": "a calculated one from the Alexandria database"}, "ground_state": {"method": "r²SCAN", "program": "dft", "energy_above_hull_meV_per_atom": 57, "magnetic_order": "ferromagnetic"}, "notes_on_the_results": {"notes": ["No orbital moments are given, since the spins' response to spin–orbit coupling could not be solved. By its cubic symmetry the crystal has no anisotropy of second order."]}, "run_times": {"this_calculation": ["r²SCAN single point with force-theorem magnetic anisotropy, stopped by an error (4 atoms, 9×9×9 k-mesh, spin-polarised): 12 s on 16 vCPUs (AMD EPYC)."]}}